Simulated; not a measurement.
{"formula": "RbBr", "space_group": "Fm-3m", "property": "effective masses", "method": {"name": "r²SCAN+rVV10 without spin–orbit coupling or phonons, as the bare bands' conductivity masses, averaged over each edge's carriers at 300 K", "program": "The DFT code and BoltzTraP2 26.3.1", "known_error": "We have no test on bands as narrow as its holes', whose masses depend strongly on the functional, and whose real carriers often hop as small polarons, while in our tests the electrons' masses of 12 semiconductors were 8% off HSE06's."}, "notes": ["The distance to the next band is the least at one k-point, among the states within 0.1 eV of the edge.", "Spin–orbit coupling splits a degenerate valence top, and in our tests on nine cubic crystals made the holes' density-of-states mass 1.8 times lighter.", "The remaining notes are on the crystal's structure and ground state.", "The gap of a halide in r²SCAN+rVV10 is typically 25 to 35% too narrow, by our tests."], "values": {"electron_mass_mₑ": 0.38, "electron_density_of_states_mass_mₑ": 0.38, "effective_density_of_conduction_states_at_300_K_per_cm3": 5.8e+18, "conduction_bottom_at": "Γ", "distance_to_the_next_conduction_band_eV": 2.76, "hole_mass_mₑ": 3.0, "hole_density_of_states_mass_mₑ": 6.8, "effective_density_of_valence_states_at_300_K_per_cm3": 4.4e+20, "valence_top_at": "Γ", "distance_to_the_next_valence_band_eV": 0.0}, "structure": {"cell": {"a": 6.847}, "sites": [["Rb", "4a", 0, 0, 0], ["Br", "4b", 0.5, 0.5, 0.5]], "relaxed_in": "r²SCAN+rVV10", "starting_structure": "a measured one from the Crystallography Open Database"}, "ground_state": {"method": "r²SCAN+rVV10", "program": "dft", "energy_above_hull_meV_per_atom": 0, "magnetic_order": "none"}, "notes_on_the_results": {"notes": ["Three bands meet at the valence top."]}, "run_times": {"this_property": ["r²SCAN+rVV10 single point with band energies, 6 runs (2 atoms, 5×5×5 k-mesh): from 4 s (bands at 35 k-points) to 5 s (bands at 320 k-points) on 4 vCPUs (AMD EPYC), summing to 26 s.", "BoltzTraP2, band interpolation and Boltzmann transport (2 atoms, 4 bands, 176 irreducible k-points): 24 s on 4 vCPUs (AMD EPYC).", "Together these used 3.3 vCPU-minutes."]}}